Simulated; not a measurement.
{"property": "adsorption energy", "adsorbate": "EtOH", "adsorbate_name": "ethanol", "adsorbate_formula": "C2H6O", "surface": "bare α-Al₂O₃(1-102)", "series": ["Adsorption of water and the alcohols, ROH, on bare α-Al₂O₃(1-102), changing the group R", "Adsorption of EtOH on bare Al₂O₃, changing its form and face", "Adsorption of EtOH on α-Al₂O₃(1-102), changing how the surface is ended"], "definition": "The energy of the slab with one adsorbate, less those of the relaxed clean slab and the free adsorbate, so that a negative one means binding. It has no zero-point, thermal or spin–orbit term.", "method": "Plane-wave PAW DFT, with a dipole correction and Gaussian smearing of 0.01 eV, extrapolated to none. r²SCAN+rVV10 relaxed the slabs at a cutoff of 570 eV with the Γ point. rev-vdW-DF2, RPBE-D3, HSE06-D3 and ωB97M-V are self-consistent single points on those structures, at 510 eV (570 for ωB97M-V). D3 is the dftd3 library's, with zero damping for RPBE and Becke–Johnson damping for HSE06. The free adsorbate is in a box, at Γ, relaxed from a conformer that the learned potential OrbMol chose. The DFT code's cutoffs are the middle of a smooth edge, and its single points have its search for lower electronic states. The slab's runs have no spin, and that with the adsorbate was tested for a magnetic state.", "slab": "The slab was cut from the bulk crystal, with 3 layers of five planes, of which the lowest is held. Its back is bare and relaxed. Its cell has 90 O and 60 Al, and one adsorbate on one side, which is 0.82 per nm².", "search": "The learned potential PET-MAD with D3 proposed poses from 80 starts and 48 further moves. DFT took a few steps in 8 trials, and went on to relax 3. The search was for the whole molecule, and didn't look for its reactions, whose products may lie much lower. Starts were put in contact, so a barrier may lie between the gas and a structure here.", "known_errors": "Against 25 measured energies of small molecules on bare MgO, TiO₂ and ZnO, r²SCAN+rVV10 passed our check. It missed them by 0.12 eV on average (20% of their mean), always binding too strongly, and changes between like cases by 0.08 eV (23%). The other methods' errors in the energies were 9% in rev-vdW-DF2, 17% in RPBE-D3, 24% in HSE06-D3 and 19% in ωB97M-V. In 76 adsorptions of molecules on silicon and, less often, its oxide and nitride, mostly weak ones, the mean differences from our values corrected to CCSD(T) were 8% (0.05 eV) for r²SCAN+rVV10, 10% for rev-vdW-DF2, 12% for ωB97M-V, 15% for RPBE-D3 and 17% for HSE06-D3. In 70 random cases, two searches that were at least as thorough as this one differed by over 0.05 eV in five (by up to 1.2 eV, or about 50%), and in a sixth only one of them found a minimum with the molecule whole. So a lower structure is missed in a few per cent or more. In 25 cases, 1.3 to 2 times the area moved the energy by 0.02 eV on average (1%), and 0.19 at most. In 27 cases on nine crystalline faces, a slab half as thick again moved it by 0.01 eV on average (1%) and 0.08 at most, but on rutile TiO₂(110) the thickness moved it by up to 0.3 eV (12%).", "adsorption_energy_eV": {"r²SCAN+rVV10": -1.94, "rev-vdW-DF2": -1.76, "RPBE-D3": -1.66, "HSE06-D3": -1.9, "ωB97M-V": -1.93}, "agreement": "The 5 functionals agree on the sign. They span 0.28 eV, or 14% of r²SCAN+rVV10's value.", "log10_of_the_desorption_rate_per_s": {"about": "Only an estimate, which takes the binding energy for the barrier. Its prefactor of 1e16 per second is assumed, and could be off by two or three powers of ten. Each 0.1 eV of error in the energy is about another, and r²SCAN+rVV10 mostly binds too strongly, so the true rate is probably higher, and may lie outside the range. A reaction may come first.", "150 °C": {"r²SCAN+rVV10": -7, "range_over_the_functionals": [-7, -4]}, "300 °C": {"r²SCAN+rVV10": -1, "range_over_the_functionals": [-1, 1]}}, "in_r²SCAN+rVV10": {"geometry": {"about": "A bond here is a distance within 0.4 Å of the sum of two covalent radii, or 0.3 Å with H.", "binding": "Its O is bonded to 1 Al of the surface. It donates 1 hydrogen bond.", "bonds_to_the_surface": {"adsorbate O (which had bonds to 1 C and 1 H) to surface Al (which had bonds to 5 O)": {"ang": [1.91], "bond_index_ICOBI": [0.4]}}, "hydrogen_bonds_ang": [{"adsorbate O–H···O": 1.59}], "height_of_its_lowest_O_over_the_outermost_O_ang": 1.35, "its_most_changed_bonds_free_and_adsorbed_ang": {"O–H": [[0.96, 1.027]], "C–O": [[1.426, 1.44]]}, "angles_free_and_adsorbed_deg": {"at its bonded O": [[108.3], [113.4]]}, "largest_move_in_the_slab_but_for_H_ang": {"Al": 0.2}, "shortest_distance_to_its_periodic_images_ang": 8.63}, "parts_of_the_energy_eV": {"straining_the_slab": 0.39, "straining_the_adsorbate": 0.16, "joining_the_two_in_those_shapes": -2.49}, "rVV10's_term_within_the_whole_eV": -0.3, "bader_charges_e": {"net_on_the_adsorbate's_atoms": -0.06, "at_its_closest_bonds_before_and_after": {"adsorbate O (which had bonds to 1 C and 1 H)": [-1.11, -1.3], "surface Al (which had bonds to 5 O)": [2.58, 2.6]}}, "dipole_of_the_free_adsorbate_debye": 1.54, "shift_of_the_vacuum_level_on_adsorption_eV": -0.6, "other_relaxed_structures": [{"binding": "Its O is bonded to 1 Al of the surface. It donates 1 hydrogen bond.", "closest_bonds": ["adsorbate O (which had bonds to 1 C and 1 H) to surface Al (which had bonds to 5 O), 1.91 Å"], "energy_from_the_same_zero_eV": -1.87}], "structure": {"about": "In Å, from the slab's nearest atom, with z along the outward normal.", "cell_ang": [[10.798, 0.0, 0.0], [0.674, 11.272, 0.0], [0.0, 0.0, 30.0]], "adsorbate": ["C -2.76 -1.78 2.19", "C -2.65 -0.29 2.45", "O -2.19 0.44 1.29", "H -1.79 -2.21 1.93", "H -3.52 -1.95 1.41", "H -3.11 -2.29 3.09", "H -3.62 0.14 2.69", "H -1.96 -0.08 3.27", "H -1.27 0.12 0.95"], "nearest_atoms_of_the_slab": ["O 0.00 0.00 0.00", "Al -3.23 0.76 -0.28", "O -4.63 -0.41 -0.04", "Al -2.17 -2.74 -0.46", "O -0.43 -2.65 -0.06", "O -1.61 1.56 -1.03", "O -2.39 -0.97 -1.03", "O -4.07 -2.94 -0.98", "Al 0.26 1.79 -0.50", "Al -0.95 -0.10 -1.79", "O -4.16 2.27 -0.05", "Al 0.91 -1.49 -0.48", "O -2.39 -4.52 -0.06", "Al -4.17 -1.21 -1.74", "Al -5.70 -3.74 -0.48", "O -6.59 -2.26 -0.06", "Al -6.34 -0.49 -0.47", "O 0.62 1.12 -2.19", "O 1.98 1.85 -0.07", "O 0.19 -1.53 -2.19", "O -3.96 0.70 -2.16"]}}, "orbital_levels_from_the_vacuum_eV": {"about": "A thin slab's edges differ from a thick crystal's, and may be those of either face. An empty level within 1.2 eV of the vacuum is left out.", "r²SCAN+rVV10": {"clean_slab_over_the_whole_zone": {"highest_filled": -6.55, "lowest_empty": -1.76}, "free_adsorbate": {"highest_filled": -6.51}, "with_the_adsorbate_on_the_mesh": {"highest_filled": -5.97, "shares_of_those_on_the_adsorbate": [0.0]}}, "HSE06": {"clean_slab_over_the_whole_zone": {"highest_filled": -7.35, "lowest_empty": -1.57}, "free_adsorbate": {"highest_filled": -7.46}, "with_the_adsorbate_on_the_mesh": {"highest_filled": -6.77, "shares_of_those_on_the_adsorbate": [0.0]}}}, "runs_below": "They are those on the slab with its adsorbate, and any that ran out of memory. The references' had like inputs, and are left out with their warnings. The first steps were stopped after six on purpose, which the DFT code can call a failure.", "run_times": ["search for poses with the learned potential PET-MAD-S 1.6.0 and D3 (159 atoms): 1,171 s on 16 vCPUs (Intel Xeon).", "r²SCAN+rVV10 first steps from several poses in the DFT code, 2 runs (159 atoms): 406 to 644 s each on 8 vCPUs (Intel Xeon).", "r²SCAN+rVV10 relaxation, 3 runs (159 atoms): 90 to 484 s each on 8 vCPUs (Intel Xeon).", "r²SCAN+rVV10 single point, 2 runs (159 atoms): 131 to 396 s each on 8 vCPUs (AMD EPYC, Intel Xeon).", "rev-vdW-DF2 and RPBE single points (159 atoms): 87 s on 8 vCPUs (Intel Xeon).", "HSE06 single point (159 atoms): 569 s on 8 vCPUs (Intel Xeon).", "ωB97M-V single point (159 atoms): 1,503 s on 8 vCPUs (Intel Xeon)."]}